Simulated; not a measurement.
{"formula": "NaGa3Te5", "space_group": "R32", "property": "refractive index and optical absorption", "method": {"name": "r²SCAN+rVV10 by independent particles, moved to HSE06's gap, without excitons, local fields, phonons or spin–orbit coupling", "program": "dft", "known_error": "In our tests on 54 crystals with direct gaps over 1.2 eV, it missed the refractive index measured below the gap by 3% on average, while Abbe numbers were about a quarter too high, and absorption near the edge was often only half the measured."}, "notes": ["If p, d or f levels of Te form a band edge, spin–orbit coupling mixes them, which can brighten a weak or forbidden transition, though not one that parity forbids, and can shrink the spread between polarisations.", "The onsets share the error of HSE06's gap. In our tests on 150 semiconductors to which it gave 1 to 4 eV, HSE06 missed the measured gap by 0.3 eV on average, and was up to about 1 eV too narrow in ionic ones.", "The remaining notes are on the crystal's structure and ground state.", "The gap in r²SCAN+rVV10 is typically 20 to 30% too narrow, by our tests.", "With spin–orbit coupling a gap in r²SCAN+rVV10 is usually too narrow, so it needn't be nearer the real one than the gap without."], "caution": "Some of these results are doubtful; see the notes after them.", "structure": {"cell": {"a": 14.636, "c": 17.793}, "sites": [["Na", "3a", 0, 0, 0], ["Na", "9e", 0.2552, 0, 0.5], ["Ga", "18f", 0.0042, 0.59, 0.7477], ["Ga", "18f", 0.0759, 0.8863, 0.2624], ["Te", "6c", 0, 0, 0.3276], ["Te", "9d", 0.4214, 0, 0], ["Te", "9e", 0.8283, 0, 0.5], ["Te", "18f", 0.0344, 0.5682, 0.3964], ["Te", "18f", 0.0619, 0.1907, 0.1214]], "relaxed_in": "r²SCAN+rVV10", "starting_structure": "a measured one from the Crystallography Open Database"}, "values": {"refractive_index_at_long_wavelengths": 2.85, "electronic_permittivity": 8.12, "refractive_index_at_589_nm": 3.33, "refractive_index_at_589_nm_by_polarisation": {"across c": 3.33, "along c": 3.34}, "birefringence_at_long_wavelengths": 0.054, "birefringence_at_589_nm": 0.012, "abbe_number": null, "onset_of_direct_absorption_at_1_per_μm_eV": 2.04, "onset_above_band_gap_eV": 0.16, "onset_of_direct_absorption_at_10_per_μm_eV": 2.68, "direct_absorption_at_589_nm_per_μm": 2.3, "efficiency_of_an_ideal_solar_cell_0.5_μm_thick_by_direct_absorption_percent": 20.7}, "ground_state": {"method": "r²SCAN+rVV10", "program": "dft", "energy_above_hull_meV_per_atom": 0, "magnetic_order": "none"}, "notes_on_the_results": {"notes": ["Every transition is moved up by 0.41 eV, which makes the least direct gap 1.89 eV, as in HSE06. That is also its band gap, to within 0.02 eV.", "The transition across r²SCAN+rVV10's least direct gap, at Γ, is weak: its Kane energy 2|p|²/m is 0.52 eV, as a mean over polarisations (0.00 across c and 1.6 along c). The first transition at that point whose mean Kane energy is 1 eV or more lies 0.13 eV higher.", "Some polarisation reaches 1 per μm at 2.03 eV, and at 2.15 eV all of them do, a spread of 0.12 eV. By axis, it is first reached at 2.03 eV across c and 2.15 eV along c.", "Up to 9 eV, the mean ε₂, smoothed by 0.1 eV, has peaks of 12 at 3.9 eV and 12 at 5.6 eV.", "Light of 589 nm lies above the direct gap, so the index there is the real part of a complex one, which we haven't tested and which can change fast with the wavelength. The mean index rises by 0.3325 from 656 to 486 nm, for an Abbe number of 7.0, which doesn't count, since the crystal absorbs at or near those wavelengths.", "Sunlight (AM1.5G) offers 17.6 mA/cm² above the band gap of 1.87 eV, of which a film 500 nm thick on a mirror, with no reflection at its front, absorbs 14.3. With only the radiative loss of a perfect absorber with that gap, a film's efficiency would be 20.7%.", "Spin–orbit coupling, which is left out, narrows the least direct gap by 0.24 eV, and may move the onsets by as much. The absorption at 589 nm could then be much stronger.", "The remaining notes are on the crystal's structure and ground state.", "The ground state's band edges weren't searched for again with spin–orbit coupling, so its gap with that may be too wide."]}, "run_times": {"this_property": ["HSE06 single point with band energies (36 atoms, 2×2×2 k-mesh, bands at 1 k-point): 40 s on 32 vCPUs (AMD EPYC).", "r²SCAN+rVV10 single point with independent-particle optics (36 atoms, 3×3×3 k-mesh, 447 bands, k·p interpolation between the k-points): 1.8 min on 16 vCPUs (AMD EPYC).", "r²SCAN+rVV10 single point with independent-particle optics (36 atoms, 3×3×3 k-mesh, 1 k-point for the optics, 57 empty bands): 56 s on 16 vCPUs (AMD EPYC).", "Together these used 65 vCPU-minutes."]}}